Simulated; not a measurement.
{"formula": "C13H15NO5", "space_group": "P-1", "property": "refractive index and optical absorption", "method": {"name": "r²SCAN+rVV10 by independent particles, moved to HSE06's gap, without excitons, local fields, phonons or spin–orbit coupling", "program": "dft", "known_error": "In our tests on three crystals of molecules or rare-gas atoms the refractive index was 6 to 9% too high, partly because their relaxed cells are denser than the measured ones."}, "notes": ["Local fields, which are strong in a molecule or a molecular ion, would lower the index most along its bonds, and can halve the birefringence, though they hardly changed a carbonate's.", "The onsets rest on HSE06's gap, which is too narrow in such crystals, and leave out excitons, which lower a real edge and so take back much of that error, or reverse it. In our two tests, that gap lay 0.3 and 0.4 eV above the measured edge of absorption.", "The remaining notes are on the crystal's structure and ground state.", "In a crystal of molecules, the gap in r²SCAN+rVV10 was typically 35 to 45% narrower than by G₀W₀ in our tests."], "values": {"refractive_index_at_long_wavelengths": 1.77, "electronic_permittivity": 3.15, "refractive_index_at_589_nm": 1.85, "refractive_index_at_589_nm_by_polarisation": {"at 43° from b": 1.54, "at 23° from a": 1.84, "at 29° from c": 2.12}, "birefringence_at_long_wavelengths": 0.451, "birefringence_at_589_nm": 0.581, "abbe_number": 12, "onset_of_direct_absorption_at_1_per_μm_eV": 3.5, "onset_above_band_gap_eV": 0.09, "onset_of_direct_absorption_at_10_per_μm_eV": 3.53, "direct_absorption_at_589_nm_per_μm": 0, "efficiency_of_an_ideal_solar_cell_0.5_μm_thick_by_direct_absorption_percent": 1.2}, "structure": {"cell": {"a": 6.566, "b": 8.144, "c": 12.24, "alpha": 85.35, "beta": 79.32, "gamma": 66.62}, "sites": [["C", "2i", 0.043, 0.1195, 0.1703], ["C", "2i", 0.0703, 0.2106, 0.0729], ["C", "2i", 0.0789, 0.6361, 0.0976], ["C", "2i", 0.0922, 0.7351, -0.0027], ["C", "2i", 0.1482, 0.5646, 0.6145], ["C", "2i", 0.151, 0.9189, 0.7986], ["C", "2i", 0.2183, 0.69, 0.4283], ["C", "2i", 0.2431, 0.5883, 0.161], ["C", "2i", 0.2806, 0.7794, 0.9653], ["C", "2i", 0.3145, 0.8686, 0.8665], ["C", "2i", 0.3498, 0.0551, 0.6653], ["C", "2i", 0.4349, 0.1, 0.3839], ["C", "2i", 0.4288, 0.643, 0.1315], ["H", "2i", 0.0657, 0.4003, 0.8779], ["H", "2i", -0.0171, 0.5702, 0.6066], ["H", "2i", 0.0286, 0.8262, 0.5697], ["H", "2i", 0.065, 0.6899, 0.4066], ["H", "2i", 0.1655, 0.0765, 0.2261], ["H", "2i", 0.2185, 0.2415, 0.0478], ["H", "2i", 0.1584, 0.5764, 0.7009], ["H", "2i", 0.2558, 0.7998, 0.386], ["H", "2i", 0.2426, 0.5087, 0.2362], ["H", "2i", 0.3109, 0.7422, 0.5721], ["H", "2i", 0.279, 0.4402, 0.5803], ["H", "2i", 0.3553, 0.5617, 0.4067], ["H", "2i", 0.3031, 0.1522, 0.5981], ["H", "2i", 0.3808, 0.1204, 0.7315], ["H", "2i", 0.4641, 0.8979, 0.8459], ["O", "2i", 0.1612, 1.0078, 0.7012], ["O", "2i", 0.2642, 0.0616, 0.404], ["O", "2i", 0.422, 0.382, 0.8154], ["O", "2i", 0.4443, 0.2453, 0.4037], ["O", "2i", 0.4403, 0.7353, 0.0313], ["N", "2i", 0.1796, 0.7171, 0.5498]], "relaxed_in": "r²SCAN+rVV10", "starting_structure": "a measured one from the Crystallography Open Database"}, "ground_state": {"method": "r²SCAN+rVV10", "program": "dft", "energy_above_hull_meV_per_atom": 191, "magnetic_order": "none"}, "notes_on_the_results": {"notes": ["Every transition is moved up by 0.73 eV, which makes the least direct gap 3.50 eV, as in HSE06. The band gap in HSE06 is 3.41 eV, and without phonons nothing is absorbed between the two.", "The transition across r²SCAN+rVV10's least direct gap, at Γ, is forbidden or nearly so: its Kane energy 2|p|²/m is under 0.01 eV. The first transition at that point whose mean Kane energy is 1 eV or more lies 0.24 eV higher. But absorption is strong just above that gap, so the transition across the least direct gap doesn't describe the edge.", "Some polarisation reaches 1 per μm at 3.50 eV, and at 4.35 eV all of them do, a spread of 0.84 eV. The first polarisation lies at 31° from c and the last at 41° from b, 89° apart.", "Up to 11 eV, the mean ε₂, smoothed by 0.1 eV, has 6 peaks, of which the lowest in energy and the most prominent are 4.5 at 3.7 eV, 1.6 at 5.1 eV, 3.4 at 5.9 eV and 1.5 at 7.5 eV.", "The remaining notes are on the crystal's structure and ground state.", "Its volume ends 7% smaller than in the measured structure from which it began. The calculation leaves out thermal and zero-point expansion."]}, "run_times": {"this_property": ["HSE06 single point with band energies (68 atoms, 18 k-points, bands at 6 k-points): 34 s on 32 vCPUs (Intel Xeon).", "r²SCAN+rVV10 single point with independent-particle optics (68 atoms, 32 k-points, 254 bands, k·p interpolation between the k-points): 65 s on 16 vCPUs (Intel Xeon).", "r²SCAN+rVV10 single point with independent-particle optics (68 atoms, 32 k-points, 1 k-point for the optics, 92 empty bands): 52 s on 16 vCPUs (Intel Xeon).", "Together these used 49 vCPU-minutes."]}}